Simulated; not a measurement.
{"formula": "ScTiAu6", "space_group": "Pmm2", "property": "Mössbauer parameters", "of": {"nucleus": "197Au"}, "method": {"name": "r²SCAN", "program": "dft", "known_error": "Those of linear gold(I) were 11 to 38% too small, and those of square-planar gold(III) up to 1.9 mm/s off, most of all where the measured one is near zero. These runs use the DFT code's usual PAW data, as the ground state did."}, "notes": ["The hyperfine field rests on the calculated magnetic order, leaves out its orbital and dipolar parts, which can be as large, and isn't given as a value. It has hardly been tested at this nucleus, and may be several times off.", "Spin–orbit coupling is left out, which can move the gradients at and beside Au. In our tests it moved some heavy elements' by next to nothing, and Bi's in Bi₂Se₃ by over half.", "The gradients are those of the magnetic state, whose order, uneven filling of the orbitals or slight distortion can give a site a gradient or an asymmetry that the structure's symmetry forbids.", "Where the asymmetry is near 1, the signs and Vzz's axis say little.", "The line was fitted to shifts from −1.47 to +2.45 mm/s, so one outside that range may be further off.", "The remaining notes are on the crystal's structure and ground state.", "r²SCAN can give a metal moments that are too large, or that the real one lacks, and can choose the wrong order."], "caution": "The crystal's structure or ground state is in some doubt; see the notes after the results.", "structure": {"cell": {"a": 4.798, "b": 5.866, "c": 4.949}, "sites": [["Sc", "1a", 0, 0, 0], ["Ti", "1d", 0.5, 0.5, 0.3109], ["Au", "1b", 0, 0.5, 0.0097], ["Au", "1c", 0.5, 0, 0.3155], ["Au", "2g", 0, 0.2554, 0.496], ["Au", "2h", 0.5, 0.255, 0.8195]], "relaxed_in": "r²SCAN", "starting_structure": "a calculated one from the Open Quantum Materials Database"}, "values": {"sites": {"Au1": {"isomer_shift_mm_per_s": null, "quadrupole_splitting_mm_per_s": -1.13, "Vzz_1e21_V_per_m2": -9.58, "asymmetry": 0.85, "Vzz_axis": "along c", "contact_hyperfine_field_T": null}, "Au2": {"isomer_shift_mm_per_s": null, "quadrupole_splitting_mm_per_s": 1.07, "Vzz_1e21_V_per_m2": 10.0, "asymmetry": 0.14, "Vzz_axis": "along a", "contact_hyperfine_field_T": null}, "Au3": {"isomer_shift_mm_per_s": null, "quadrupole_splitting_mm_per_s": 0.49, "Vzz_1e21_V_per_m2": 4.49, "asymmetry": 0.34, "Vzz_axis": "at 80° to its shortest bond (to Au)", "contact_hyperfine_field_T": null}, "Au4": {"isomer_shift_mm_per_s": null, "quadrupole_splitting_mm_per_s": -0.39, "Vzz_1e21_V_per_m2": -3.61, "asymmetry": 0.33, "Vzz_axis": "at 44° to its shortest bond (to Ti)", "contact_hyperfine_field_T": null}}}, "ground_state": {"method": "r²SCAN", "program": "dft", "energy_above_hull_meV_per_atom": 27, "magnetic_order": "ferromagnetic", "kind_of_order_is_decided_in_this_method": false}, "notes_on_the_results": {"notes": ["The parameters are for atoms at rest. Velocities are for the γ ray of 77.3 keV. The splitting has the sign of eQVzz, for the ground level's tabulated quadrupole moment Q of +547 mb (Stone, IAEA, INDC(NDS)-0833, 2021). A site's number counts its element's sites in the structure's order.", "At Au1 the isomer shift comes out as +2.68 mm/s.", "At Au1 the calculation gives a contact hyperfine field of −12.0 T, counted as positive along the crystal's net spin moment.", "At Au2 the isomer shift comes out as +2.27 mm/s.", "At Au2 the calculation gives a contact hyperfine field of −24.9 T, counted as positive along the crystal's net spin moment.", "At Au3 the isomer shift comes out as +2.58 mm/s.", "At Au3 the calculation gives a contact hyperfine field of −13.5 T, counted as positive along the crystal's net spin moment.", "At Au4 the isomer shift comes out as +2.57 mm/s.", "At Au4 the calculation gives a contact hyperfine field of −10.6 T, counted as positive along the crystal's net spin moment.", "By Löwdin's projections in the DFT code, Au1's d orbitals hold 9.66 electrons, and dxy + dx²−y² − (dxz + dyz)/2 − dz² is −0.01, with z along the axis of Vzz; Au2's d orbitals hold 9.66 electrons, and dxy + dx²−y² − (dxz + dyz)/2 − dz² is 0.00, with z along the axis of Vzz; Au3's d orbitals hold 9.67 electrons, and dxy + dx²−y² − (dxz + dyz)/2 − dz² is −0.02, with z along the axis of Vzz. These counts move charge from anions to cations, so they compare only between sites with like neighbours, and to about 0.03 electron. A positive imbalance makes Vzz more positive, but uneven p orbitals, which aren't counted, often outweigh it.", "The isomer shift is against a source in Pt, from the density at the nucleus by a straight line that is fitted to the measured shifts of 12 sites. It misses those by nearly a fifth of their range, so the shift isn't given as a value.", "The remaining notes are on the crystal's structure and ground state.", "The magnetic order is undecided, since the lowest states are too close to rank with confidence."]}, "run_times": {"this_property": ["r²SCAN single point with electric field gradients (8 atoms, 2,860 k-points, spin-polarised): 3.6 min on 16 vCPUs (Intel Xeon).", "r²SCAN single point with electric field gradients on a coarser k-mesh as a check (8 atoms, 1,296 k-points, spin-polarised): 1.9 min on 16 vCPUs (Intel Xeon).", "r²SCAN single point (8 atoms, 640 k-points, spin-polarised): 60 s on 16 vCPUs (AMD EPYC).", "Together these used 1.8 vCPU-hours."]}}